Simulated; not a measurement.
{"formula": "CuH", "space_group": "P6_3mc", "property": "the elastic constants, and the bulk, shear and Young's moduli", "method": {"name": "small strains, starting from the crystal as relaxed in revPBE", "program": "our DFT code", "run_in": "revPBE", "as_run": ["Our DFT code strained the relaxed crystal, in revPBE."], "in_general": "The cell is strained slightly along each independent direction, its atoms are relaxed, and the elastic constants are read from the stresses, in the ground state's own method and magnetic order. The moduli are Hill's means for a dense polycrystal at 0 K. They say how a perfect crystal gives at first, and nothing of when it yields or breaks. Our DFT code, VASP or ABINIT gives the forces and stresses, and our own scripts fit the constants to them. Outside our DFT code they also relax the atoms, and they correct VASP's stress for its cutoff."}, "notes": ["Our DFT code strained the relaxed crystal, in revPBE."], "values": {"bulk_modulus_in_GPa": 101, "shear_modulus_in_GPa": 32, "Young's_modulus_in_GPa": 87}, "structure": {"cell": {"a": 2.885, "c": 4.613}, "sites": [["Cu", "2b", "1/3", "2/3", 0], ["H", "2b", "1/3", "2/3", 0.3806]], "relaxed_in": "revPBE", "starting_structure": "a measured one from the Crystallography Open Database"}, "notes_on_the_results": {"notes": ["Elastic constants in GPa (atoms relaxed under strains of about 1%, x along a and y in the plane of a and b): C₁₁ = 143, C₁₂ = 80.2, C₁₃ = 80.1, C₃₃ = 143, C₄₄ = 33.2.", "A polycrystal, by Hill's mean: bulk modulus 101 GPa, shear modulus 32.2 GPa, Young's modulus 87.4 GPa, Poisson's ratio 0.36."]}, "run_times": {"this_calculation": ["Our DFT code, revPBE relaxation in a fixed cell for the elastic constants, 4 runs (4 atoms, 1,764 k-points, 3 steps): 4 to 9 s each on 4 vCPUs (AMD EPYC), summing to 26 s."]}}